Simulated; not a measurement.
{"formula": "WMoS4", "space_group": "P-6m2", "property": "relaxed structure and formation energy", "method": {"name": "r²SCAN+rVV10", "program": "our DFT code", "known_error": "On layered crystals in our tests, it missed measured formation enthalpies by 0.08 eV per atom and volumes by 1.9% on average. Its competing phases and elements may have used one too. Put on one zero, their energies agreed within 0.13 meV per atom in nine of ten, but about one magnetic run in fifty ended in another state."}, "notes": ["The values with spin–orbit coupling rest on a further run, with no atom moved. All the others leave it out. In our tests on six compounds, our DFT code and VASP differed by 0.01 eV per atom on average in the coupling's effect on the formation energy.", "The hull is built from a list of measured and predicted phases of these elements, in the same method. Most of those were relaxed by a learned potential and then loosely by DFT, which in a few left the potential's cell as it was.", "In our tests the cohesive energies of 22 transition metals missed by 0.4 eV per atom on average, and a compound carries its elements' errors in proportion.", "A label such as S1 counts that element's sites, in the structure's order.", "Through its 6 S, W shares edges with 6 W. Through its 6 S, Mo shares edges with 6 Mo.", "The formation energy is relative to bcc W, bcc Mo and orthorhombic S₈."], "caution": "Some of these results are doubtful; see the notes after them.", "values": {"formation_energy_eV_per_atom": -0.954, "energy_above_hull_meV_per_atom": 0, "cohesive_energy_eV_per_atom": 5.4, "band_gap_eV": 0.99, "gap_is_direct": false, "least_direct_gap_eV": 1.58, "density_g_per_cm3": 6.24, "volume_Å3_per_atom": 18.09, "magnetic_order": "none", "formation_energy_with_spin_orbit_eV_per_atom": -0.941, "band_gap_with_spin_orbit_eV": 0.97, "least_direct_gap_with_spin_orbit_eV": 1.37, "dimensions_of_bonding": 2, "is_polar": false, "nearest_neighbours_Å": {"Mo–S": 2.4, "W–S": 2.41}, "neighbours": {"W": "6 S at 2.41 Å and 6 W at 3.17 Å [WS₆ trigonal prism]", "Mo": "6 S at 2.40 Å and 6 Mo at 3.17 Å [MoS₆ trigonal prism]", "S1": "3 Mo at 2.40 Å", "S2": "3 W at 2.41 Å"}, "lowest_mixture_of_other_formulas": [{"formula": "MoS2", "space_group": "P6_3/mmc", "share_of_atoms": 0.5, "formation_energy_eV_per_atom": -0.991, "structure_is_from": "the Materials Project"}, {"formula": "WS2", "space_group": "P6_3/mmc", "share_of_atoms": 0.5, "formation_energy_eV_per_atom": -0.916, "structure_is_from": "the Materials Project"}], "energy_above_that_mixture_meV_per_atom": 0}, "measured": ["Measured on MoWS4 (alloy, P63/mmc): band gap 1.4 eV (photoluminescence at ambient conditions).", "Measured on Mo0.5W0.5S2 (alloy, 2H, P63/mmc): smallest direct gap 1.94 eV (80 K, reflectance spectroscopy).", "Measured on MoWS4 (alloy, P63/mmc): smallest direct gap 1.85 eV (photoluminescence)."], "structure": {"cell": {"a": 3.171, "c": 12.464}, "sites": [["W", "1a", 0, 0, 0], ["Mo", "1d", "1/3", "2/3", 0.5], ["S", "2g", 0, 0, 0.3751], ["S", "2h", "1/3", "2/3", 0.1253]], "relaxed_in": "r²SCAN+rVV10", "before_relaxation": {"source": "a calculated one from the Alexandria database", "space_group": "P3m1", "cell": {"a": 3.19, "c": 14.579}, "sites": [["W", "1a", 0, 0, 0], ["Mo", "1b", "1/3", "2/3", 0.4941], ["S", "1a", 0, 0, 0.3868], ["S", "1a", 0, 0, 0.6015], ["S", "1b", "1/3", "2/3", 0.1079], ["S", "1b", "1/3", "2/3", 0.8921]]}}, "notes_on_the_results": {"notes": ["DFT reaches this structure both by itself and after a learned potential has taken the relaxation's first steps. No distortion of lower symmetry was looked for, except any that an order of spins or orbitals brings, so the crystal may be unstable against one.", "The crystal's relaxation began in space group P3m1 with 6 atoms in the primitive cell, and ended within 0.03 Å of the higher symmetry of space group P-6m2.", "The strongest bonds, judged by their lengths, form layers, and the shortest contact between those is S–S at 3.61 Å.", "Another structure of this formula, one from the Materials Project in space group P-3m1, lies 17 meV per atom above the crystal.", "No moments survive from a start with parallel spins.", "The band gap is indirect, from Γ to K. The least direct gap lies at K.", "At its size, the gap in r²SCAN+rVV10 is typically 20 to 40% too narrow, by our tests, and can be under half the real one."]}, "run_times": {"relaxation_and_ground_state": ["The learned potential PET-MAD, first guess at the structure, which DFT may not use (6 atoms): 9 s on 4 vCPUs (Intel Xeon).", "Our DFT code, r²SCAN+rVV10 single point, 3 runs (6 atoms): from 5 s to 9 s (both of those: 98 k-points, spin-polarised) on 4 vCPUs (AMD EPYC), summing to 19 s.", "Our DFT code, r²SCAN+rVV10 relaxation, 4 runs (6 atoms): from 5 s (72 k-points, 5 steps) to 12 s (72 k-points, 7 steps) on 4 vCPUs (AMD EPYC), summing to 32 s.", "Our DFT code, r²SCAN+rVV10 relaxation (6 atoms, 432 k-points, 4 steps): 7 s on 16 vCPUs (AMD EPYC).", "Our DFT code, r²SCAN+rVV10 single point with band energies, 2 runs (6 atoms, 225 k-points): 6 s (bands at 17 k-points) and 11 s (bands at 179 k-points) on 4 vCPUs (AMD EPYC).", "Our DFT code, r²SCAN+rVV10+SOC single point with band energies (6 atoms, 144 k-points, bands at 11 k-points): 10 s on 4 vCPUs (AMD EPYC).", "Together these used 7.7 vCPU-minutes."]}}